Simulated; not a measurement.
{"formula": "LaMnAsO", "space_group": "P4/nmm", "property": "infrared spectrum", "method": {"name": "r²SCAN, from the harmonic vibrations at Γ and the Born charges, with those charges from Berry phases, and with the electronic permittivity in HSE06", "program": "dft", "known_error": "In our tests of r²SCAN on 200 measured infrared and Raman lines of 41 crystals, half of the frequencies were within 1.6% and nine in ten within 7%, soft ones worst, but no intensity was compared with a measurement; none of those tests was on a magnet."}, "notes": ["In our tests HSE06's electronic permittivity was 5% below the measured one in MnO, and 7 to 25% below PBEsol+U's in four oxides.", "By symmetry, the optical modes are 2A1g + 2B1g + 4Eg, seen in Raman spectra alone; and 3A2u + 3Eu, seen in infrared spectra alone.", "The lines are at their harmonic, transverse frequencies. Stability away from Γ wasn't calculated. Intensities are areas, averaged over directions and for a mole of the formula as it's written. A relative one has the largest as 100, and is null where symmetry forbids the line. Brackets give the direction of the field that is absorbed. Only the main shares of the kinetic energy are given. A line with no motion named may still stretch bonds.", "The remaining notes are on the crystal's structure and ground state.", "r²SCAN can choose the wrong magnetic order, or give one to a crystal that really has none."], "caution": "The crystal's structure or ground state is in some doubt; see the notes after the results.", "values": {"infrared_active_lines": 6, "strongest_line_cm-1": 298, "its_intensity_km_per_mol": 1423, "total_intensity_km_per_mol": 2821, "highest_polar_longitudinal_frequency_cm-1": 531, "lines": [{"frequency_cm-1": 62, "symmetry": "Eu (⊥ c)", "relative_intensity": 5, "raman_active": false, "kinetic_energy": "La 42%, As 28%, Mn 27%"}, {"frequency_cm-1": 91, "symmetry": "A2u (∥ c)", "relative_intensity": 5, "raman_active": false, "kinetic_energy": "La 45%, As 33%, Mn 21%"}, {"frequency_cm-1": 112, "symmetry": "Eg", "relative_intensity": null, "raman_active": true, "kinetic_energy": "As 50%, La 34%, Mn 17%"}, {"frequency_cm-1": 123, "symmetry": "Eg", "relative_intensity": null, "raman_active": true, "kinetic_energy": "La 66%, As 23%"}, {"frequency_cm-1": 167, "symmetry": "B1g", "relative_intensity": null, "raman_active": true, "kinetic_energy": "Mn 100%", "motion": "stretches Mn–As"}, {"frequency_cm-1": 170, "symmetry": "A1g", "relative_intensity": null, "raman_active": true, "kinetic_energy": "As 68%, La 32%"}, {"frequency_cm-1": 197, "symmetry": "A1g", "relative_intensity": null, "raman_active": true, "kinetic_energy": "La 68%, As 32%"}, {"frequency_cm-1": 215, "symmetry": "Eu (⊥ c)", "relative_intensity": 19, "raman_active": false, "kinetic_energy": "Mn 54%, As 46%", "motion": "stretches Mn–As"}, {"frequency_cm-1": 226, "symmetry": "Eg", "relative_intensity": null, "raman_active": true, "kinetic_energy": "Mn 73%, As 27%", "motion": "stretches Mn–As"}, {"frequency_cm-1": 247, "symmetry": "A2u (∥ c)", "relative_intensity": 5, "raman_active": false, "kinetic_energy": "Mn 60%, As 39%", "motion": "stretches Mn–As"}, {"frequency_cm-1": 298, "symmetry": "Eu (⊥ c)", "relative_intensity": 100, "raman_active": false, "kinetic_energy": "O 91%", "motion": "stretches La–O"}, {"frequency_cm-1": 299, "symmetry": "B1g", "relative_intensity": null, "raman_active": true, "kinetic_energy": "O 100%", "motion": "stretches La–O"}, {"frequency_cm-1": 419, "symmetry": "Eg", "relative_intensity": null, "raman_active": true, "kinetic_energy": "O 100%", "motion": "stretches La–O"}, {"frequency_cm-1": 427, "symmetry": "A2u (∥ c)", "relative_intensity": 65, "raman_active": false, "kinetic_energy": "O 91%", "motion": "stretches La–O"}]}, "structure": {"origin_choice": 2, "cell": {"a": 4.118, "c": 9.075}, "sites": [["La", "2c", 0.25, 0.25, 0.3675], ["Mn", "2a", 0.75, 0.25, 0], ["As", "2c", 0.25, 0.25, 0.835], ["O", "2b", 0.75, 0.25, 0.5]], "relaxed_in": "r²SCAN", "starting_structure": "a calculated one from the Open Quantum Materials Database"}, "ground_state": {"method": "r²SCAN", "program": "dft", "energy_above_hull_meV_per_atom": 0, "magnetic_order": "antiferromagnetic"}, "notes_on_the_results": {"notes": ["The Born charges, as means over directions and each element's atoms, are 4.73 for La, 0.93 for Mn, −2.31 for As and −3.36 for O.", "The remaining notes are on the crystal's structure and ground state.", "Without a U, the gap in r²SCAN of a compound with moments on an open d shell can be several times too narrow."]}, "run_times": {"this_property": ["r²SCAN finite-difference Γ-point phonons with their ground state (8 atoms, 144 k-points, spin-polarised): 2.2 min on 16 vCPUs (AMD EPYC).", "r²SCAN single point with Berry-phase polarisation, 7 runs (8 atoms, 324 k-points, spin-polarised): 72 s to 2.6 min each on 4 vCPUs (AMD EPYC), summing to 16 min.", "r²SCAN single point with Berry-phase polarisation, 4 runs (8 atoms, 324 k-points, spin-polarised): 51 to 75 s each on 16 vCPUs (AMD EPYC), summing to 4.3 min.", "HSE06 single point (8 atoms, 64 k-points, spin-polarised): 33 s on 16 vCPUs (AMD EPYC).", "HSE06 DFPT permittivity and Born charges with their ground state (8 atoms, 64 k-points, 240-point k-mesh for the field's response in a reduced basis, 3×3×3 k-mesh for the exact exchange in that response, spin-polarised): 72 min on 32 vCPUs (Intel Xeon).", "Together these used 41 vCPU-hours."]}}